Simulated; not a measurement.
{"formula": "FeScF6", "space_group": "R-3", "property": "Bader charges", "method": {"name": "r²SCAN+U (U = 2.5 eV on Fe), with Bader's analysis of the density", "program": "our DFT code", "known_error": "In our tests on over 100 crystals, our DFT code's and VASP's mean charges of an element differed by 0.01 e in the median, and by about 0.3 e at most, in perchlorates, where our DFT code's match a calculation with all the electrons."}, "notes": ["A Bader charge is not an oxidation state: in a salt it's usually smaller, and in an alloy it also counts how the atoms share the space.", "Our own script averages the atoms' charges, and gives any maximum of the density on a bond between two like atoms of a non-metal or metalloid to those atoms.", "The remaining notes are on the crystal's structure and ground state.", "In our tests on five chlorides and bromides, the gap in r²SCAN with a U was up to 1.5 eV too narrow. We have tested no fluoride, whose gap may be several eV too narrow.", "r²SCAN+U can choose the wrong magnetic order, or give one to a crystal that really has none."], "values": {"mean_charges_e": {"Fe": 2.19, "Sc": 2.29, "F": -0.75}, "mean_basin_volumes_Å3": {"Fe": 7.2, "Sc": 8.2, "F": 15.6}}, "structure": {"cell": {"a": 5.321, "c": 13.725}, "sites": [["Fe", "3a", 0, 0, 0], ["Sc", "3b", 0, 0, 0.5], ["F", "18f", 0.0712, 0.3258, 0.0816]], "relaxed_in": "r²SCAN+U (U = 2.5 eV on Fe)", "starting_structure": "a calculated one from the Open Quantum Materials Database"}, "ground_state": {"method": "r²SCAN+U", "program": "our DFT code", "energy_above_hull_meV_per_atom": 8, "magnetic_order": "antiferromagnetic"}, "notes_on_the_results": {"notes": ["The basins leave out 3% of the cell, where the density is under 0.001 electrons per bohr³."]}, "run_times": {"this_property": ["Our DFT code, r²SCAN+U single point with Bader charges (16 atoms, 196 k-points, spin-polarised): 14 s on 16 vCPUs (AMD EPYC)."]}}